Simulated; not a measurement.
{"series": "The ions of MO2(NH2)2, in the gas", "what_changes": "the central atom, M", "about": "These values are gathered from the members' own records, and the series may have further members that aren't given here. A pair of members is compared in the methods that have both. The methods disagree on it if two put it in opposite orders, each by more than any stated margin, and it's otherwise too close to tell if one is within that margin. Signs are counted likewise. A percentage is null where the mean size is within the margin. Agreement between methods doesn't show that they're right.", "quantities": [{"quantity": "the vertical ionisation energy, in eV", "methods_and_checks": ["Single points in PySCF, in a triple-zeta basis with diffuse functions (quadruple zeta for CCSD(T)), on ωB97X-D3(BJ) structures, with a shared spin–orbit shift and, unless the value is vertical, zero-point energy. A member may never have been made. The check that follows covers only the members that are marked as within it. On 24 measured vertical ionisation energies of transition metals' compounds (d⁰ and d¹⁰ halides and oxides, metallocenes and two carbonyls), ωB97M-V is off by a mean of 0.22 eV (2.3%), which passes the limit of 5% that was set beforehand, as do its trends."], "members": [{"member": "CrO2(NH2)2", "note": "The double hybrid lies 2.23 eV outside the other functionals' range for this value. Either side may be wrong, as where one determinant describes a species badly. In ωB97M-V, CrO2(NH2)2⁺ at the neutral's structure is a mixture of spins (⟨S²⟩ is 0.93, against 0.75 for a pure doublet), and no energy is corrected for that. Its own record has more doubts.", "ωB97M-V": 9.39, "PBE0-D3(BJ)": 9.25, "r²SCAN-D4": 9.19, "B2GP-PLYP-D3(BJ)": 11.62, "CCSD(T)": 9.51}, {"member": "MoO2(NH2)2", "note": "In the reference determinant of B2GP-PLYP-D3(BJ), MoO2(NH2)2⁺ at the neutral's structure is a mixture of spins (⟨S²⟩ is 0.97, against 0.75 for a pure doublet), which makes B2GP-PLYP-D3(BJ) less sure.", "ωB97M-V": 9.83, "PBE0-D3(BJ)": 9.58, "r²SCAN-D4": 9.41, "B2GP-PLYP-D3(BJ)": 9.74, "CCSD(T)": 9.69}, {"member": "WO2(NH2)2", "note": "In the reference determinant of B2GP-PLYP-D3(BJ), WO2(NH2)2⁺ at the neutral's structure is a mixture of spins (⟨S²⟩ is 0.91, against 0.75 for a pure doublet), which makes B2GP-PLYP-D3(BJ) less sure.", "ωB97M-V": 10.06, "PBE0-D3(BJ)": 9.78, "r²SCAN-D4": 9.57, "B2GP-PLYP-D3(BJ)": 9.92, "CCSD(T)": 9.93}], "agreement": {"margin": 0.05, "all methods": {"on_each_member's_sign": {"agree": 3, "disagree": 0}, "on_each_pair's_order": {"agree": 1, "disagree": 2}}, "PBE0-D3(BJ) against ωB97M-V": {"on_each_member's_sign": {"agree": 3, "disagree": 0}, "on_each_pair's_order": {"agree": 3, "disagree": 0}, "mean_difference": -0.223, "mean_absolute_difference_as_percent_of_the_mean_size": 2.3, "mean_absolute_difference_in_changes_between_members_as_percent_of_their_mean_size": 20.9}, "r²SCAN-D4 against ωB97M-V": {"on_each_member's_sign": {"agree": 3, "disagree": 0}, "on_each_pair's_order": {"agree": 3, "disagree": 0}, "mean_difference": -0.37, "mean_absolute_difference_as_percent_of_the_mean_size": 3.8, "mean_absolute_difference_in_changes_between_members_as_percent_of_their_mean_size": 43.3}, "B2GP-PLYP-D3(BJ) against ωB97M-V": {"on_each_member's_sign": {"agree": 3, "disagree": 0}, "on_each_pair's_order": {"agree": 1, "disagree": 2}, "mean_difference": 0.667, "mean_absolute_difference_as_percent_of_the_mean_size": 8.4, "mean_absolute_difference_in_changes_between_members_as_percent_of_their_mean_size": 353.7}, "CCSD(T) against ωB97M-V": {"on_each_member's_sign": {"agree": 3, "disagree": 0}, "on_each_pair's_order": {"agree": 3, "disagree": 0}, "mean_difference": -0.05, "mean_absolute_difference_as_percent_of_the_mean_size": 1.3, "mean_absolute_difference_in_changes_between_members_as_percent_of_their_mean_size": 38.8}}}, {"quantity": "the adiabatic ionisation energy, in eV", "methods_and_checks": ["Single points in PySCF, in a triple-zeta basis with diffuse functions (quadruple zeta for CCSD(T)), on ωB97X-D3(BJ) structures, with a shared spin–orbit shift and, unless the value is vertical, zero-point energy. A member may never have been made. Each ion has the lowest form that any start reached. Other isomers weren't searched for, and may lie lower. The check that follows covers only the members that are marked as within it. On 23 measured adiabatic ionisation energies of transition metals' compounds (small oxides, carbonyls, Cp compounds and three monofluorides), ωB97M-V is off by a mean of 0.22 eV (2.9%), which passes the limit of 5% that was set beforehand, as do its trends."], "members": [{"member": "CrO2(NH2)2", "note": "The double hybrid lies 2.23 eV outside the other functionals' range for this value. Either side may be wrong, as where one determinant describes a species badly. CrO2(NH2)2 keeps 1 imaginary mode, of up to 63i cm⁻¹, which pushing the atoms that way didn't remove. Its own record has more doubts.", "ωB97M-V": 9.21, "PBE0-D3(BJ)": 9.09, "r²SCAN-D4": 9.04, "B2GP-PLYP-D3(BJ)": 11.44, "CCSD(T)": 9.38}, {"member": "MoO2(NH2)2", "ωB97M-V": 9.57, "PBE0-D3(BJ)": 9.45, "r²SCAN-D4": 9.33, "B2GP-PLYP-D3(BJ)": 9.44, "CCSD(T)": 9.5}, {"member": "WO2(NH2)2", "ωB97M-V": 9.91, "PBE0-D3(BJ)": 9.74, "r²SCAN-D4": 9.6, "B2GP-PLYP-D3(BJ)": 9.77, "CCSD(T)": 9.82}], "agreement": {"margin": 0.05, "all methods": {"on_each_member's_sign": {"agree": 3, "disagree": 0}, "on_each_pair's_order": {"agree": 1, "disagree": 2}}, "PBE0-D3(BJ) against ωB97M-V": {"on_each_member's_sign": {"agree": 3, "disagree": 0}, "on_each_pair's_order": {"agree": 3, "disagree": 0}, "mean_difference": -0.137, "mean_absolute_difference_as_percent_of_the_mean_size": 1.4, "mean_absolute_difference_in_changes_between_members_as_percent_of_their_mean_size": 7.1}, "r²SCAN-D4 against ωB97M-V": {"on_each_member's_sign": {"agree": 3, "disagree": 0}, "on_each_pair's_order": {"agree": 3, "disagree": 0}, "mean_difference": -0.24, "mean_absolute_difference_as_percent_of_the_mean_size": 2.5, "mean_absolute_difference_in_changes_between_members_as_percent_of_their_mean_size": 20.0}, "B2GP-PLYP-D3(BJ) against ωB97M-V": {"on_each_member's_sign": {"agree": 3, "disagree": 0}, "on_each_pair's_order": {"agree": 1, "disagree": 2}, "mean_difference": 0.653, "mean_absolute_difference_as_percent_of_the_mean_size": 8.7, "mean_absolute_difference_in_changes_between_members_as_percent_of_their_mean_size": 338.6}, "CCSD(T) against ωB97M-V": {"on_each_member's_sign": {"agree": 3, "disagree": 0}, "on_each_pair's_order": {"agree": 3, "disagree": 0}, "mean_difference": 0.00333, "mean_absolute_difference_as_percent_of_the_mean_size": 1.2, "mean_absolute_difference_in_changes_between_members_as_percent_of_their_mean_size": 37.1}}}, {"quantity": "the adiabatic electron affinity, in eV", "methods_and_checks": ["Single points in PySCF, in a triple-zeta basis with diffuse functions (quadruple zeta for CCSD(T)), on ωB97X-D3(BJ) structures, with a shared spin–orbit shift and, unless the value is vertical, zero-point energy. A member may never have been made. Each ion has the lowest form that any start reached. Other isomers weren't searched for, and may lie lower. The check that follows covers only the members that are marked as within it. On 36 measured adiabatic electron affinities of transition metals' compounds (mostly oxides and carbonyls, with only two halides), ωB97M-V is off by a mean of 0.20 eV (9.8%), which passes the limit of 12% that was set beforehand, as do its trends."], "members": [{"member": "CrO2(NH2)2", "note": "ωB97M-V is 0.48 eV from CCSD(T) for this value, so the main value is unsure. CCSD(T) is unsure, since its triples move it by 0.71 eV for this value. Its own record has more doubts.", "ωB97M-V": 2.35, "PBE0-D3(BJ)": 2.15, "r²SCAN-D4": 1.75, "B2GP-PLYP-D3(BJ)": 0.84, "CCSD(T)": 1.87}, {"member": "MoO2(NH2)2", "ωB97M-V": 1.19, "PBE0-D3(BJ)": 1.03, "r²SCAN-D4": 0.89, "B2GP-PLYP-D3(BJ)": 0.86, "CCSD(T)": 1.05}, {"member": "WO2(NH2)2", "ωB97M-V": 0.72, "PBE0-D3(BJ)": 0.58, "r²SCAN-D4": 0.5, "B2GP-PLYP-D3(BJ)": 0.48, "CCSD(T)": 0.66}], "agreement": {"margin": 0.05, "all methods": {"on_each_member's_sign": {"agree": 3, "disagree": 0}, "on_each_pair's_order": {"agree": 2, "disagree": 0, "too_close_to_tell": 1}}, "PBE0-D3(BJ) against ωB97M-V": {"on_each_member's_sign": {"agree": 3, "disagree": 0}, "on_each_pair's_order": {"agree": 3, "disagree": 0}, "mean_difference": -0.167, "mean_absolute_difference_as_percent_of_the_mean_size": 11.7, "mean_absolute_difference_in_changes_between_members_as_percent_of_their_mean_size": 3.7}, "r²SCAN-D4 against ωB97M-V": {"on_each_member's_sign": {"agree": 3, "disagree": 0}, "on_each_pair's_order": {"agree": 3, "disagree": 0}, "mean_difference": -0.373, "mean_absolute_difference_as_percent_of_the_mean_size": 26.3, "mean_absolute_difference_in_changes_between_members_as_percent_of_their_mean_size": 23.3}, "B2GP-PLYP-D3(BJ) against ωB97M-V": {"on_each_member's_sign": {"agree": 3, "disagree": 0}, "on_each_pair's_order": {"agree": 2, "disagree": 0, "too_close_to_tell": 1}, "mean_difference": -0.693, "mean_absolute_difference_as_percent_of_the_mean_size": 48.8, "mean_absolute_difference_in_changes_between_members_as_percent_of_their_mean_size": 77.9}, "CCSD(T) against ωB97M-V": {"on_each_member's_sign": {"agree": 3, "disagree": 0}, "on_each_pair's_order": {"agree": 3, "disagree": 0}, "mean_difference": -0.227, "mean_absolute_difference_as_percent_of_the_mean_size": 16.0, "mean_absolute_difference_in_changes_between_members_as_percent_of_their_mean_size": 25.8}}}, {"quantity": "the peak of the total cross section for ionisation by electrons, in Å²", "methods_and_checks": ["The binary-encounter-Bethe (BEB) model, on PySCF's Hartree–Fock orbitals with its threshold moved to DFT's ionisation energy, or on G₀W₀'s levels from ωB97X-D3(BJ). Both have core potentials beyond Ne. On 1 measured peak cross section of a transition metal's compound, BEB on Hartree–Fock's levels is off by 0.30 Å² (2.0%), but that is too few to judge."], "members": [{"member": "CrO2(NH2)2", "note": "CrO2(NH2)2 keeps 1 imaginary mode, of up to 63i cm⁻¹, which pushing the atoms that way didn't remove.", "BEB on Hartree–Fock's levels": 10.3, "BEB on G₀W₀'s levels": 12.2}, {"member": "MoO2(NH2)2", "BEB on Hartree–Fock's levels": 11.2, "BEB on G₀W₀'s levels": 13.3}, {"member": "WO2(NH2)2", "BEB on Hartree–Fock's levels": 11.2, "BEB on G₀W₀'s levels": 13.3}], "agreement": {"BEB on G₀W₀'s levels against BEB on Hartree–Fock's levels": {"on_each_member's_sign": {"agree": 3, "disagree": 0}, "on_each_pair's_order": {"agree": 2, "disagree": 0, "too_close_to_tell": 1}, "mean_difference": 2.03, "mean_absolute_difference_as_percent_of_the_mean_size": 18.7, "mean_absolute_difference_in_changes_between_members_as_percent_of_their_mean_size": 22.2}}}, {"quantity": "the mean static electronic polarisability, in Å³", "methods_and_checks": ["ωB97M-V without its VV10 term, in PySCF, with all electrons in x2c-TZVPPall and diffuse functions. The polarisability is the electronic part alone, from the dipole in small static fields. The check that follows covers only the members that are marked as within it. On 16 measured polarisabilities (of hydrides, halides, three metallocenes and OsO4), ωB97M-V is off by a mean of 0.31 Å³ (3.6%), which passes the limit of 6% that was set beforehand, as do its trends."], "members": [{"member": "CrO2(NH2)2", "note": "CrO2(NH2)2 keeps 1 imaginary mode, of up to 63i cm⁻¹, which pushing the atoms that way didn't remove.", "ωB97M-V": 9.16}, {"member": "MoO2(NH2)2", "ωB97M-V": 9.57}, {"member": "WO2(NH2)2", "ωB97M-V": 9.36}]}]}